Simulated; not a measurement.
{"title": "H* + Br* → HBr(g), at the two atoms of one dimer (Si–H and Ge–Br) on Si(001)-2×1", "sort": "recombinative desorption", "process": "epitaxy on Si from the vapour, or its doping, pretreatment or contamination", "equation": "H* + Br* → HBr(g)", "surface": "Si(001)-2×1: rows of dimers, eight to a cell. It is clean but for the reacting site. The site is the two atoms of one dimer (Si and Ge), of which the first bears H and the second Br. In the equation, * marks a group on the surface.", "series": [{"series": "recombinative desorption, as the reaction changes (crystal: Si; face: (001)-2×1; cover of the other sites: none; site: the two atoms of one dimer; site's atoms: Si and Ge)", "what_changes": "the reaction", "here": "H* + Br* → HBr(g), at the two atoms of one dimer (Si–H and Ge–Br)"}, {"series": "recombinative desorption, as the cover of the other sites changes (reaction: H* + Br* → HBr(g); crystal: Si; face: (001)-2×1; at the two atoms of one dimer (Si–H and Ge–Br))", "what_changes": "the cover of the other sites", "here": "none"}, {"series": "recombinative desorption, as the site changes (reaction: H* + Br* → HBr(g); crystal: Si; face: (001)-2×1; cover of the other sites: none; site's atoms: Si and Ge)", "what_changes": "the site", "here": "at the two atoms of one dimer (Si–H and Ge–Br)"}], "method": {"slab": "The slab has 7 atomic layers, and was built at the bulk's r²SCAN+rVV10 lattice constants. Its lowest two layers are held, as is the underside's ending of H. The top's reconstruction and cover were chosen, and weren't tested against others. For this record DFT relaxed all but the 64 held atoms of the slab's 146 (GeSi₁₁₁H₃₃Br), in a periodic cell of 15.37 by 15.37 Å at 90° (2.36 nm²) that is 25 Å high.", "dft": "Plane-wave PAW DFT in our DFT code, with a cutoff of 510 eV (around which the plane waves fade out), the single k-point (0.25, 0.25), Gaussian smearing of 0.02 eV and a dipole correction. Each gas is one molecule in a box, at the same cutoff. Structures were converged on r²SCAN+rVV10's own forces, to 0.03 eV/Å unless a doubt says otherwise, by our optimiser, in which a learned potential only chooses the next point. Each energy is then a single point with a search for lower electronic states, magnetic ones included. The values in HSE06-D3(BJ), rev-vdW-DF2 and RPBE are such single points on r²SCAN+rVV10's structures, and not those methods' own minima or saddles. RPBE has no dispersion term, so can put a state that dispersion binds, as it does a large adsorbed molecule, far too high.", "search": "Paths were searched with the potential PET-MAD (PET-MAD-S 1.6, learned from r²SCAN without spin), with D3(BJ) added. From 3 choices of reacting atoms it relaxed 190 poses with the bonds half made, tried to climb from 5 of them to saddles, and drove the bonds from 20 other starts, and found 19 paths, repeats included. 3 of the lowest paths were then tried in DFT. The record gives one that runs downhill from the gas if there is one, and otherwise the lowest, preferring those without side reactions. A lower path, or another reaction altogether, may exist.", "zero_point_terms": "They are harmonic, from the vibrations of 8 atoms at and around the reacting bonds, with all the others held. Each is for r²SCAN+rVV10's own states, and needn't suit a method whose value is between others."}, "known_errors": ["This sort of step missed our check against measurements. Against 6 measured barriers to the desorption of H₂ from Si, Ge and diamond, and of HCl and HBr from Ge, with zero-point terms added and the lowest of our mechanisms for each, r²SCAN+rVV10 was off by 0.33 eV on average (15% of their mean size), and too high in 4. On the same structures the error was 0.34 eV (15%) in HSE06-D3(BJ), 0.43 eV (19%) in rev-vdW-DF2, 0.49 eV (21%) in RPBE. Of 8 differences over 0.3 eV between those cases, r²SCAN+rVV10 had the right sign in 8, and was off by 0.63 eV (39%) on average. Most of the references rest on desorption peaks with an assumed prefactor, and are uncertain by about 15%. The largest misses, on diamond, are each for one mechanism. ", "In 94 random steps of this kind, a second search with two to four times the tries found a path more than 0.1 eV lower, or one with no barrier, in 6, where barriers averaged 1.0 eV. Six slower ones hadn't ended, and neither search can find a mechanism that wasn't among its routes.", "On our structures, mostly of non-metals, VASP's single points repeated 133 of r²SCAN+rVV10's barriers to 0.008 eV on average (1% of their mean size), and 159 reaction energies to 0.012 eV (1%). A finer k-mesh moved such values by under 0.01 eV on average (under 1%), and by 0.17 eV at most.", "Energies are electronic ones, extrapolated to no smearing, with no zero-point, thermal or entropy terms and no spin–orbit coupling. They hold for this slab and coverage, and the slab's size wasn't varied for this case."], "doubts": ["Some of these results are doubtful; see the notes after them."], "reacting_bonds": {"site_and_mechanism": "the two groups join and leave", "bonds_to_form": ["H145–Br146"], "bonds_to_break": ["Si11–H145"], "pairs_that_the_search_drew_together": ["Ge12–H145"], "bonds_free_to_break_or_stay": ["Ge12–Br146"]}, "outcome": "No saddle was found. The atoms were dragged into the product's bonding, and fell out of it when they were let go. So as far as it was followed, the step needs only the rise to the products apart. The rest of the way to the gas wasn't calculated.", "values": [{"quantity": "rise with no saddle", "definition": "The energy of the products apart less that of the surface before the step. r²SCAN+rVV10 found no saddle on the way. The other methods didn't test for one.", "eV": {"r²SCAN+rVV10": 2.5, "HSE06-D3(BJ)": 2.49, "rev-vdW-DF2": 2.21, "RPBE": 1.84}, "agreement": "The slab's 3 methods with dispersion span 0.29 eV, or 12% of r²SCAN+rVV10's value.", "zero_point_term_to_add_eV": {"r²SCAN+rVV10": -0.09}}, {"quantity": "reaction energy", "definition": "The energy of the products apart less that of the surface before the step. It's negative where the step releases energy. The surface after is the lowest of 3 relaxed forms.", "eV": {"r²SCAN+rVV10": 2.5, "HSE06-D3(BJ)": 2.49, "rev-vdW-DF2": 2.21, "RPBE": 1.84}, "agreement": "The slab's 3 methods with dispersion agree on the sign, and span 0.29 eV, or 12% of r²SCAN+rVV10's value. RPBE, without dispersion, has the same sign as r²SCAN+rVV10.", "zero_point_term_to_add_eV": {"r²SCAN+rVV10": -0.09}}], "notes": ["HSE06-D3(BJ)'s values are less sure, since the program warned of the surface before the step and the surface after the step (dispersion reference change)."], "states": {"about": "All of these are r²SCAN+rVV10's, unless a key names another method. An atom's number is its place in the cell, and a bonded neighbour is any atom within about 1.3 times the sum of the covalent radii, which at a saddle can be a mere contact. Energies count from the surface before the step, with any arriving gas far away. Stiff vibrations are the harmonic ones above 1300 cm⁻¹, of the atoms around the reacting bonds alone. Bader's charges are left out where their basins were doubtful, and on a slab with covalent bonds between like atoms, where their signs can mislead. Löwdin's are on another scale, and are too positive by the electrons that their orbitals miss, as their mean shows. A slab's gap and edges are those of the whole thin slab at its k-points, surface states and underside included, so they aren't the material's own. Those points omit Γ, so they can overstate even the slab's gap, and serve only to compare states. Where a molecule has no bound empty level, its LUMO is a state of its box. The dipole is the whole cell's, and is positive where its positive end is on top.", "in_order": [{"state": "the surface before the step", "is": "a minimum", "energy_eV": 0.0, "lengths_Å": {"H145–Br146": 3.9, "Si11–H145": 1.49, "Ge12–H145": 3.32, "Ge12–Br146": 2.34}, "stiff_vibrations_per_cm": [2183], "bonded_neighbours_Å": {"Si11": "H145 1.49, Si23 2.36, Si27 2.36, Ge12 2.45", "Ge12": "Br146 2.34, Si24 2.40, Si28 2.40, Si11 2.45", "H145": "Si11 1.49", "Br146": "Ge12 2.34"}, "loewdin_charges_e": {"Si11": 0.19, "Ge12": 0.18, "H145": -0.03, "Br146": -0.21, "mean of all atoms": 0.04}, "gap_eV": {"r²SCAN+rVV10": 0.64, "HSE06-D3(BJ)": 1.02}, "band_edges_from_the_vacuum_eV": {"r²SCAN+rVV10": {"highest_filled": -5.45, "lowest_empty": -4.81}, "HSE06-D3(BJ)": {"highest_filled": -5.62, "lowest_empty": -4.6}}, "dipole_e_Å": -0.45}, {"state": "the path's start", "is": "a minimum", "energy_eV": 0.0, "lengths_Å": {"H145–Br146": 3.9, "Si11–H145": 1.49, "Ge12–H145": 3.32, "Ge12–Br146": 2.34}}, {"state": "the path's end", "is": "no minimum, but the point to which the atoms were dragged", "energy_eV": 2.46, "lengths_Å": {"H145–Br146": 1.42, "Si11–H145": 3.45, "Ge12–H145": 3.98, "Ge12–Br146": 4.07}}, {"state": "the surface after the step", "is": "a minimum", "bonded_neighbours_Å": {"Si11": "Si27 2.33, Si23 2.33, Ge12 2.45", "Ge12": "Si11 2.45, Si24 2.47, Si28 2.47"}, "loewdin_charges_e": {"Si11": 0.27, "Ge12": -0.16, "mean of all atoms": 0.04}, "gap_eV": {"r²SCAN+rVV10": 0.59, "HSE06-D3(BJ)": 0.97}, "band_edges_from_the_vacuum_eV": {"r²SCAN+rVV10": {"highest_filled": -5.33, "lowest_empty": -4.74}, "HSE06-D3(BJ)": {"highest_filled": -5.49, "lowest_empty": -4.53}}, "dipole_e_Å": -0.3}, {"state": "the leaving gas", "is": "a molecule of HBr", "lengths_Å": {"H145–Br146": 1.42}, "stiff_vibrations_per_cm": [2637], "bonded_neighbours_Å": {"H145": "Br146 1.42", "Br146": "H145 1.42"}, "loewdin_charges_e": {"H145": 0.22, "Br146": -0.14, "mean of all atoms": 0.04}, "homo_lumo_gap_eV": {"r²SCAN+rVV10": 6.8, "HSE06-D3(BJ)": 7.32}}]}, "structures": {"about": "Positions in Å of the reacting groups and the atoms that hold them, with the vacuum along +z. The slab is periodic in its plane, so two bonded atoms may be printed a cell apart. The minima and saddles are r²SCAN+rVV10's.", "the path's start": "Si11 8.43 7.69 15.02; Ge12 10.88 7.69 14.94; Si23 7.79 5.80 13.76; Si24 11.43 5.66 13.78; Si27 7.79 9.57 13.76; Si28 11.43 9.72 13.78; H145 7.90 7.69 16.41; Br146 11.73 7.69 17.12", "the surface after the step": "Si11 8.65 7.69 14.56; Ge12 10.95 7.69 15.41; Si23 7.78 5.67 13.80; Si24 11.44 5.87 13.81; Si27 7.78 9.70 13.80; Si28 11.44 9.51 13.81"}, "notes_on_the_results": {"doubts": ["Another proposed path, which might be lower, came to nothing in DFT. It reacted in another way first."]}, "run_times": ["relaxations with the learned potential PET-MAD and D3(BJ) (146 atoms): 88 s on 8 vCPUs (AMD EPYC).", "r²SCAN+rVV10 relaxation in our DFT code, with the learned potential PET-MAD choosing the steps, 7 runs (144 to 146 atoms): 62 to 141 s each on 16 vCPUs (AMD EPYC).", "r²SCAN+rVV10 single point in our DFT code, with a search for lower electronic states, 10 runs (144 to 146 atoms): 137 to 412 s each on 16 vCPUs (AMD EPYC).", "search for the step's paths with the learned potential PET-MAD and D3(BJ) (146 atoms): 3,553 s on 16 vCPUs (AMD EPYC).", "r²SCAN+rVV10 search for saddles and their ends in our DFT code, with the learned potential PET-MAD choosing the steps (146 atoms): 11,415 s on 16 vCPUs (AMD EPYC).", "r²SCAN+rVV10 relaxation of a molecule in our DFT code, with the learned potential PET-MAD choosing the steps (2 atoms): 35 s on 8 vCPUs (Intel Xeon).", "r²SCAN+rVV10 single point of a molecule in our DFT code, with a search for lower electronic states (2 atoms): 33 s on 8 vCPUs (Intel Xeon).", "rev-vdW-DF2 single point of a molecule in our DFT code, with a search for lower electronic states (2 atoms): 16 s on 8 vCPUs (Intel Xeon).", "RPBE single point of a molecule in our DFT code, with a search for lower electronic states (2 atoms): 13 s on 8 vCPUs (Intel Xeon).", "HSE06-D3(BJ) single point of a molecule in our DFT code, with a search for lower electronic states (2 atoms): 18 s on 8 vCPUs (Intel Xeon).", "rev-vdW-DF2 single point in our DFT code, with a search for lower electronic states, 2 runs (144 to 146 atoms): 85 to 87 s each on 16 vCPUs (AMD EPYC).", "RPBE single point in our DFT code, with a search for lower electronic states, 2 runs (144 to 146 atoms): 58 to 124 s each on 16 vCPUs (AMD EPYC).", "HSE06-D3(BJ) single point in our DFT code, with a search for lower electronic states, 2 runs (144 to 146 atoms): 19 to 21 s each on one H200.", "r²SCAN+rVV10 force constants by finite differences in our DFT code, 2 runs (144 to 146 atoms): 362 to 1,000 s each on 16 vCPUs (AMD EPYC).", "r²SCAN+rVV10 force constants by finite differences in our DFT code (2 atoms): 34 s on 8 vCPUs (Intel Xeon)."]}